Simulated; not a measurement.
{"formula": "Mg2RhPt9", "space_group": "P4/mmm", "property": "Bader charges", "method": {"name": "r²SCAN, with Bader's analysis of the density", "program": "our DFT code", "known_error": "In our tests on over 100 crystals, our DFT code's and VASP's mean charges of an element differed by 0.01 e in the median, and by about 0.3 e at most, in perchlorates, where our DFT code's match a calculation with all the electrons."}, "notes": ["Sites are numbered by element in the order of the structure's list, and are given only where an element's atoms differ by 0.05 e or more.", "A Bader charge is not an oxidation state: in a salt it's usually smaller, and in an alloy it also counts how the atoms share the space.", "Our own script averages the atoms' charges, and gives any maximum of the density on a bond between two like atoms of a non-metal or metalloid to those atoms.", "Electrons between the atoms, as in an electride, count as an atom's unless the density has a maximum there.", "The values leave out spin–orbit coupling.", "The remaining notes are on the crystal's structure and ground state.", "The magnetic orders were compared without spin–orbit coupling, which is strong on Rh, and can change which is lowest.", "r²SCAN can give a metal moments that are too large, or that the real one lacks, and can choose the wrong order."], "caution": "The crystal's structure or ground state is in some doubt; see the notes after the results.", "structure": {"cell": {"a": 3.919, "c": 11.797}, "sites": [["Mg", "2g", 0, 0, 0.3348], ["Rh", "1a", 0, 0, 0], ["Pt", "1c", 0.5, 0.5, 0], ["Pt", "2e", 0, 0.5, 0.5], ["Pt", "2h", 0.5, 0.5, 0.3336], ["Pt", "4i", 0, 0.5, 0.1658]], "relaxed_in": "r²SCAN", "starting_structure": "a calculated one from the Alexandria database"}, "values": {"mean_charges_e": {"Mg": 1.66, "Rh": 0.33, "Pt": -0.41}, "charges_of_unlike_sites_e": {"Pt1": -0.14, "Pt2": -0.54, "Pt3": -0.54, "Pt4": -0.34}, "mean_basin_volumes_Å3": {"Mg": 4.9, "Rh": 13.4, "Pt": 17.6}}, "ground_state": {"method": "r²SCAN", "program": "our DFT code", "energy_above_hull_meV_per_atom": 4, "magnetic_order": "antiferromagnetic", "kind_of_order_is_decided_in_this_method": false}, "notes_on_the_results": {"notes": ["The remaining notes are on the crystal's structure and ground state.", "The magnetic order is undecided, since the lowest states are too close to rank with confidence."]}, "run_times": {"this_property": ["Our DFT code, r²SCAN single point with Bader charges (24 atoms, 324 k-points, spin-polarised): 65 s on 16 vCPUs (AMD EPYC)."]}}